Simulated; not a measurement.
{"formula": "C4H2Cl2N4O3", "space_group": "P2_1/c", "property": "spin–orbit splittings at the band edges", "method": {"name": "r²SCAN with spin–orbit coupling", "program": "dft", "known_error": "In our tests on 11 semiconductors with no atom heavier than tellurium, r²SCAN's split-off energies were typically 5% under the measured ones (in Carrier and Wei, arXiv:cond-mat/0403409), while its gaps are usually too narrow, and its spin splittings have had only one test against measurement (Sakano et al., arXiv:1205.3005)."}, "notes": ["The bands, and so the gap, were made self-consistent with spin–orbit coupling, with no atom moved.", "The crystal has an inversion, which with time reversal keeps every level twofold, so no band's spins are split.", "Coordinates of k are in the reciprocal axes of the conventional cell.", "The remaining notes are on the crystal's structure and ground state.", "In a crystal of molecules, the gap in r²SCAN+rVV10 was typically 35 to 45% narrower than by G₀W₀ in our tests."], "structure": {"cell": {"a": 8.023, "b": 11.23, "c": 10.717, "beta": 128.44}, "sites": [["C", "4e", 0.0536, 0.223, 0.0447], ["C", "4e", 0.076, 0.6733, 0.9895], ["C", "4e", 0.2419, 0.6252, 0.1431], ["C", "4e", 0.3288, 0.6667, 0.3025], ["H", "4e", 0.1385, 0.0756, 0.857], ["H", "4e", 0.3944, 0.5733, 0.5911], ["O", "4e", 0.1693, 0.0906, 0.9597], ["O", "4e", 0.199, 0.5148, 0.9634], ["O", "4e", 0.408, 0.6392, 0.5393], ["N", "4e", 0.0468, 0.1858, 0.929], ["N", "4e", 0.0519, 0.604, 0.8813], ["N", "4e", 0.3201, 0.5958, 0.3909], ["N", "4e", 0.3148, 0.5292, 0.1241], ["Cl", "4e", 0.2026, 0.1619, 0.2318], ["Cl", "4e", 0.4438, 0.6943, 0.8574]], "relaxed_in": "r²SCAN+rVV10", "starting_structure": "a measured one from the Crystallography Open Database"}, "values": {"r²SCAN_gap_without_the_coupling_eV": 3.31, "r²SCAN_gap_with_the_coupling_eV": 3.31, "valence_top_at": "near k = (0.08, 0, 0.08)", "conduction_bottom_at": "near k = (0.25, 0, −0.25)", "valence_spin_splitting_meV": 0, "valence_spin_splitting_coefficient_α_eV_Å": 0, "conduction_spin_splitting_meV": 0, "conduction_spin_splitting_coefficient_α_eV_Å": 0}, "ground_state": {"method": "r²SCAN+rVV10", "program": "dft", "energy_above_hull_meV_per_atom": 591, "magnetic_order": "none"}, "notes_on_the_results": {"notes": ["Without the coupling, neither edge is a threefold level that lies clear of the other bands, so no split-off energy is given."]}, "run_times": {"this_property": ["r²SCAN single point, 2 runs (60 atoms): 6 s (12 k-points) and 35 s (60 k-points) on 16 vCPUs.", "r²SCAN single point with band energies, 2 runs (60 atoms, 12 k-points): 36 s (bands at 26 k-points) and 40 s (bands at 68 k-points) on 16 vCPUs (Intel Xeon).", "r²SCAN+SOC single point with band energies (60 atoms, 12 k-points, with a search for the band edges over many further k-points): 66 s on 16 vCPUs (Intel Xeon).", "Together these used 49 vCPU-minutes."]}}